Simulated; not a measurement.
{"formula": "CaYAu2", "space_group": "P4/mmm", "property": "optical response and colour of a metal", "method": {"name": "r²SCAN", "program": "dft", "known_error": "In our tests on 21 metals, its reflectance near 633 nm missed the measured one by 4 percentage points in the median, but by 19 to 28 in copper, TiN and AuAl₂, and in an earlier test by 38 in VN."}, "notes": ["The spectrum is that of independent particles, without local fields or spin–orbit coupling. The free electrons' damping isn't calculated, but taken as 0.1 eV. The transitions between bands are smeared by 0.1 eV, and their lifetimes, which would smooth peaks and dips, are left out.", "A reflectance is a flat surface's at normal incidence, and the colour is that of its mirror reflection in daylight. They and ε are means over polarisations. The film is free-standing and has that mean ε, and the sunlight is AM1.5G. The sphere is far smaller than the wavelength, and a value for a range is a mean over photon energy. The dip is the lowest clear local minimum from 390 to 750 nm, and its place is only rough.", "r²SCAN puts the filled d bands of Au too high, so any transitions from them begin too low, in a true metal by some tenths of an eV.", "The lowest plasmon is taken as the first energy at which ε₁ rises through zero with an ε₂ under 2, or under 5 if that zero is sharp. The strongest peak of energy loss can lie far higher. Over 8 eV ε₁ often grazes zero, so the plasmon can be many eV wide, and another zero could have counted. Its energy hasn't been tested against measurement."], "caution": "The crystal's structure or ground state is in some doubt; see the notes after the results.", "values": {"unscreened_plasma_energy_of_free_electrons_eV": 6.12, "least_unscreened_plasma_energy_over_polarisations_eV": 6.05, "polarisation_of_plasmon_and_onset": "none, as they are those of the mean ε", "lowest_plasmon_eV": 11.12, "interband_onset_eV": null, "reflectance_percent": {"450 nm": 33, "550 nm": 41, "633 nm": 64, "650 nm": 66}, "permittivity_at_633_nm": {"ε1": -5.8, "ε2": 5.0}, "dip_in_reflectance": {"wavelength_nm": 490, "reflectance_percent": 26}, "interband_ε2": {"0.5 eV": 54, "0.75 eV": 20, "1 eV": 8.7, "1.25 eV": 5.4, "1.5 eV": 5.9, "2 eV": 4.3, "3 eV": 7.7, "5 eV": 6.1}, "plasmonic_quality_−ε1/ε2_at_633_nm": 1.2, "colour_CIELAB": {"L*": 72, "a*": 17, "b*": 16, "C*": 23}, "sunlight_absorbed_by_an_opaque_piece_percent": 34, "daylight_through_a_10_nm_film_percent": 61, "width_of_hyperbolic_range_eV": 0.0, "absorption_of_a_small_sphere_in_water_um2_per_um3": {"400 to 700 nm": 34, "700 to 1350 nm": 5.9}, "mean_interband_ε2_from_800_to_2500_nm": 14}, "structure": {"cell": {"a": 5.103, "c": 3.539}, "sites": [["Ca", "1a", 0, 0, 0], ["Y", "1c", 0.5, 0.5, 0], ["Au", "2e", 0, 0.5, 0.5]], "relaxed_in": "r²SCAN", "starting_structure": "a calculated one from the Alexandria database"}, "ground_state": {"method": "r²SCAN", "program": "dft", "energy_above_hull_meV_per_atom": 37, "magnetic_order": "none"}, "notes_on_the_results": {"notes": ["The free electrons' plasma energy is 6.12 eV (6.1 across c and 6.3 along c). The mean ε₁ first rises through zero at 2.42 eV, but with an ε₂ of 4.5 that is too damped to count as a plasmon. With such a loss a zero counts only if its width is under a fifth of its energy, and this one's width is 0.77 eV. The lowest zero that is sharp, or has little loss, is the plasmon at 11.12 eV.", "Up to 8 eV, the mean ε₂ of the transitions between bands has local peaks of 7.9 at 2.9 eV, 6.2 at 6.1 eV and 5.2 at 7.1 eV. It is already over 1 at 0.3 eV, the lowest energy that is looked at, so no onset is given. A clear window, in which it stays under 1 just above the plasmon, is looked for only where the plasmon lies under 5 eV.", "At 633 nm, depending on the polarisation, it reflects 63% across c and 65% along c, a contrast of 3 points by the unrounded values.", "Between 0.5 and 5 eV, a small sphere of it in water absorbs with its most prominent peak at 2.16 eV, where its cross-section for each volume is 52 μm² per μm³ and ε is −3.1 + 4.3i. The sphere's plasmon needs ε₁ near −3.5 and a small ε₂.", "From 6.50 eV to 7.01 eV, ε₁ is negative for one polarisation and positive for another, and that is the widest of several such stretches. But to count as hyperbolic it has to be larger in size than ε₂ in both, and no such range is 0.05 eV wide. Within that stretch it comes nearest at 6.64 eV, where ε is 0.78 + 4.4i across c and −0.71 + 4.1i along c.", "The remaining notes are on the crystal's structure and ground state.", "Another structure of this formula, one from Alexandria in space group P4/mmm too but with its atoms arranged differently, lies 6 meV per atom below the crystal."]}, "run_times": {"this_property": ["r²SCAN single point with independent-particle optics (4 atoms, 648 k-points, 324-point k-mesh for the optics, 68 bands, k·p interpolation between the k-points): 37 s on 4 vCPUs (Intel Xeon)."]}}